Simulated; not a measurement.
{"formula": "HfAg2Zn3", "space_group": "P4/mmm", "property": "electric field gradients and quadrupole couplings", "method": {"name": "r²SCAN", "program": "dft", "known_error": "In our tests on 74 crystals, 83 quadrupole couplings of various elements lay typically 10% from the measured ones, and within 25% four times in five, though small ones can be far off."}, "notes": ["Spin–orbit coupling is left out, which can move the gradients at and beside Hf. In our tests it moved some heavy elements' by next to nothing, and Bi's in Bi₂Se₃ by over half."], "caution": "Some of these results are doubtful; see the notes after them.", "structure": {"cell": {"a": 3.04, "c": 10.552}, "sites": [["Hf", "1a", 0, 0, 0], ["Ag", "2g", 0, 0, 0.3399], ["Zn", "1d", 0.5, 0.5, 0.5], ["Zn", "2h", 0.5, 0.5, 0.1813]], "relaxed_in": "r²SCAN", "starting_structure": "a calculated one from the Alexandria database"}, "values": {"sites": null}, "ground_state": {"method": "r²SCAN", "program": "dft", "energy_above_hull_meV_per_atom": 61, "magnetic_order": "none"}, "notes_on_the_results": {"notes": ["The gradients are for atoms at rest. Vzz is the tensor's principal value of largest size, in 10²¹ V/m², and η its asymmetry. C_Q is the size of eQVzz/h, for ⁶⁷Zn, which has spin 5/2 and Q = +122 mb (Stone, IAEA, INDC(NDS)-0833, 2021). A site's number counts its element's sites in the structure's order. None is given as a value, since a gradient at Zn didn't settle.", "The gradient at Zn1 didn't settle, since its Vzz of about −0.39 changes by 0.13 on a coarser mesh of k-points.", "At Zn2, Vzz = −1.21 along c and η = 0, so ⁶⁷Zn has C_Q = 3.58 MHz and its highest NQR line at 1.07 MHz.", "Vzz at other sites: Hf +12.5, Ag +0.09.", "At another element's site that isn't called unsure, a coarser mesh of k-points may change the gradient by up to a quarter, or by 0.04 × 10²¹ V/m² where it is small."]}, "run_times": {"this_property": ["r²SCAN single point with electric field gradients (6 atoms, 3,920 k-points): 24 s on 16 vCPUs (Intel Xeon).", "r²SCAN single point with electric field gradients (6 atoms, 1,800 k-points): 43 s on 4 vCPUs (Intel Xeon).", "Together these used 9.3 vCPU-minutes."]}}